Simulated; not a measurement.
{"film": "Rh", "face": "Rh(211)", "precursor": "Rh(acac)(CO)2", "co_reactants": ["N2H4"], "abbreviations": {"Hacac": "acetylacetone (enol), C5H8O2", "acac": "acetylacetonate, C5H7O2"}, "about": "A calculated cycle of thermal atomic layer deposition (ALD), in growth on one face of the film itself, so it says nothing of nucleation on another material. Its values are calculated, and use a measurement only where they say so. The precursor and the process may never have been tried, and volatility wasn't calculated. * marks an adsorbed species, (g) a gas and (s) a solid. Formulas show which atoms are joined, and no multiple bonds.", "caveat": "In rev-vdW-DF2's tests of this slab with Cl, CO and an adatom, a finer k-mesh than the energies' moved an energy of adsorption by up to 0.02 eV (1.3%), a wider cell (where the site was the same) by 0.006 eV (0.4%), and more held layers by 0.03 eV (1.7%), where the percentages are of those energies' mean size. The clean slab has no moment in rev-vdW-DF2, but r²SCAN+rVV10 has a magnetic state that is 2 meV an atom lower, which isn't used.", "series": ["Thermal ALD on Rh(211) with N2H4, in which the metal's precursor changes", "Thermal ALD on Rh(211) from Rh(acac)(CO)2, in which the co-reactant changes", "Thermal ALD from Rh(acac)(CO)2 and N2H4, in which the film or its face changes"], "conditions": "Rh(acac)(CO)2 at 10 Pa for 2 s, then N2H4 at 100 Pa for 10 s, each followed by 5 s in vacuum.", "method": {"slab": "The slab was cut from the crystal at rev-vdW-DF2's lattice (a = 3.811 Å), and is 8.4 Å thick, with its lowest 50% of atoms held. It has (111) terraces three atoms wide, between (100) steps.", "dft": "Plane-wave PAW DFT in our DFT code. Each adsorbed fragment and each step was calculated alone on a slab about 11 to 14 Å wide. Learned potentials proposed poses and paths, and rev-vdW-DF2 gave the structures and the adsorbates' harmonic vibrations. r²SCAN+rVV10, optB88-vdW and RPBE are single points on those. optB88-vdW is close kin to rev-vdW-DF2, so their agreement shows little. RPBE has no dispersion, and can leave a molecule unbound on those structures, which acts as a false barrier to its landing, so its kinetics means little for bulky precursors.", "network": "The steps were listed by rule: the loss of each ligand, the scissions of small fragments, chosen transfers of H and of ligands, and the ways to volatile products. A step outside that list may be faster. A metal complex or silane that any of our cycles doses is taken only in the pose in which it lands, even where a step makes it on the face. Some have a form that is lower by 0.2 to about 2 eV, so such a step can be far too slow. A larger ligand breaks down only by the one or two routes that a rough search with the learned potential PET-MAD found easiest, and takes H in one order. That choice matters: for one Ru precursor, adding other cycles' carbon fragments cut the growth 7 to 600 times, and the precursor's own deposition thousands of times.", "rates": "Harmonic transition-state theory, on the adsorbates' own modes less a saddle's lowest, with those under 50 cm⁻¹ raised to that, and ideal gases with their full entropy. There's no tunnelling, and equivalent paths count once. Diffusion and a molecule's landing in its adsorbed state are assumed to have no barrier. An atom joins or leaves a solid, with no barrier, as a bare adatom. On a flat face a lone one usually lies well above the solid, so the last ligand may leave more easily at a real step or island. A metal atom can also do so with one of the face's O, as at a kink, and in a further run with one halogen. Either can give etching, which may or may not be real. Where DFT's layers of a compound film's own elements, or of Al or Zn, gather into islands, atoms also pass straight between those and the solids, which can speed etching as well as growth, though a step's values are a lone adatom's. Other atoms first have to leave theirs.", "simulation": "Our own mean-field rate equations, with 15 sites a nm² and nothing fitted to measurements, ran from the clean face for up to 100 cycles. Residues can go on building up for thousands, so even a growth that isn't marked as still changing may later fall, or stop. By-products never return, one with a metal, Si or B but no C or H leaves no faster than its vapour pressure in that functional allows (where it isn't also a reactant, and the calculated solids and 100 Pa of O2 can make it up; RPBE's is often many powers of ten above the others', and can give false etching), and the face keeps its structure. In a cycle, residues stay on top and block the face, and a solid that their chemical potentials favour is only noted. The precursor was also run by itself, on the steps that all its cycles on this face share, and once more with its metal's carbides, nitrides, oxides and phosphides free to grow and one atomic layer of the film within reach. Any carbon of its own can also become graphite, with no barrier, in a third such run, and in no other. In those three its own O, and its N except on a nitride, are crowded as its other fragments are. No other solid has a surface of its own, so the model can miss the growth of an oxide that ends a real window. The cycles ended sooner only where they repeated exactly, or were very slow to integrate. Any others are marked as still changing if their deposit varied by over 5% plus 0.005 atoms a nm² in the last 30, unless they swing. A swing's mean can depend on the time steps. Bare foreign adatoms that are under 1e-20 a site name no solid, unless the face also holds islands of them, or bare carbon chains.", "crowding": "A fragment's binding weakens as in DFT's layers of it, or of one with the same two or more atoms other than H, and steeply beyond the densest, which a small cell can make too sharp for a large ligand. Any other, and NH3, is raised by the layer's spreading pressure times its van der Waals footprint, and if it's volatile by at most its binding. Any attraction in DFT's layers is left out, unless single atoms gather into islands. A gas with a calculated vapour pressure counts as volatile above 1e-4 Pa, a sharp switch that can itself start or stop the growth. Only this cycle's own layers lend their curves, so another cycle on this face may crowd the same fragment differently. A molecule that may lie on top of the layer takes almost no room, so one that evaporates slowly can pile up past a layer. A metal complex's saddle is raised as its reactants are, and any other by the mean of its two sides. There are no hydrogen bonds between unlike species, so NH3 and H2O are hindered too much. In 5678 of our rev-vdW-DF2 calculations of a fragment or a saddle in a layer of another, made after this rule was chosen, the mean rise was 0.52 eV, and 0.80 eV by this rule, whose mean error was 0.50 eV (77% of the rises' mean size). 40% of those layers were of O, CO, Cl or F, and 75% on pure metals. A full layer can jam, since a step's products need their whole size in it, which can give a false lack of growth. Growth can be very sensitive to those sizes: making one residue 7% smaller cut one cycle's a hundredfold, and giving fragments that differ only in H their own sizes, in place of one, moved some onsets by over 200 K, in several functionals alike. The model also assumes that H crowds only H, that bare metal atoms crowd only each other, that a co-reactant's own O, N, halogen, Si, B, Al or Zn species crowd only each other (but for O beside a halide or oxide precursor), and that all the rest crowd each other. In DFT's layers those groups do crowd each other. The assumption stands in for a real layer's defects and for reactions on top of it, so the groups' amounts can add up to more than a real face holds. One further run has a single group. Where a layer was calculated in two cells, and its lone fragment binds more strongly in the wider one than in the narrower, that gain is left out, as is any smaller repulsion."}, "checks_against_measurements": ["This model missed our pass mark against published processes (70% of each outcome right, and temperatures within 50 K, better than guessing their median and 75% in order). So did an earlier version, whose cases guided its changes. It ran at its own doses, on flat faces, and is fitted to no case, but wasn't built blind to any. Growth counted, self-limited or not, at any temperature that the paper tried, unless one foreign solid stayed favoured. The figures are rev-vdW-DF2's. Its new cases are too few for a pass. Of 6 processes that grew the metal, it grew it in 3, but all of those are just old cases with one more dose. In 6 that grew an oxide or a nitride, it grew no metal, but nothing else either. For 7 precursors, its temperatures of decomposition were a mean 219 K from the published ones (42% of the absolute temperature; +162 K with its sign), or 120 K (23%; +40 K) if their carbon can become graphite, against 85 K for guessing their median. Many of the published ones are only upper bounds, and one is disputed. On the old cases, which are no test of the changes, it grew the metal in 19 of the 24 that did (RPBE in 4, and rev-vdW-DF2 in 2 if every adsorbate crowds every other), and wrongly in 3 of the 11 that didn't. It was off by 78 K (16%; +58 K) in 18 lowest reported temperatures of growth, against 47 K for guessing, and by 267 K (50%; +255 K) in 8 of decomposition, or 126 K (24%; +37 K) with graphite, against 86 K. Temperatures outside 50 to 650 °C count as those ends, and without graphite 9 of the 15 precursors didn't decompose below 650 °C. Most of the processes that grew the metal burn the ligands of Ru, Rh or Ir, and none confirms the model's growth from a chloride, or of a silicide or an aluminide.", "Against the tabulated enthalpies of 26 whole reactions of 12 precursors (halides, carbonyls and RuO₄), for each molecule of precursor, the mean absolute error was 1.57 eV (47% of the mean size) in rev-vdW-DF2, 1.59 (47%) in r²SCAN+rVV10, 1.94 (57%) in optB88-vdW and 1.76 (52%) in RPBE. Every one was too far uphill in every method, so the methods' spread doesn't show this error. VASP repeated three of them in all but RPBE, and was a further 0.05 to 0.36 eV uphill (2% to 13% of the error). In rev-vdW-DF2, 93 differences between them of over 0.3 eV (5.1 on average) were 15% off, and 95% had the right sign. So rev-vdW-DF2 missed our pass mark (0.5 eV and 15%). For 3 that burn two precursors' ligands, the mean absolute error was 5.53 eV (8.9% of the mean size) in rev-vdW-DF2, 4.46 (7.1%) in r²SCAN+rVV10, 5.67 (9.1%) in optB88-vdW and 4.88 (7.8%) in RPBE. So rev-vdW-DF2 missed our pass mark (the same).", "Against 15 barriers of small molecules on Ru, Rh, Ir and NiAl, derived from measurements (three are those of functionals that match molecular beams, one of them RPBE), the mean absolute error was 0.41 eV (46% of the mean size) in rev-vdW-DF2, 0.50 (55%) in r²SCAN+rVV10, 0.35 (39%) in optB88-vdW and 0.16 (18%) in RPBE. On average rev-vdW-DF2 put the 7 from the gas 0.56 eV (77%) too low, the 5 splittings on the surface 0.29 eV (31%) too low and the 3 recombinations 0.28 eV (22%) too high. In rev-vdW-DF2, 29 differences between them of over 0.2 eV (0.87 on average) were 58% off, and 86% had the right sign. So rev-vdW-DF2 missed our pass mark (0.2 eV and 25%, with differences under 50% off and 85% right in sign). RPBE met it. Trends between faces are barely tested. No measured case had a halogen, a precursor or a large ligand, or was on Mo or a silicide.", "Against 9 binding energies of H, O and small molecules on Ru, Rh and Ir, derived from measurements, the mean absolute error was 0.33 eV (29% of the mean size) in rev-vdW-DF2, 0.49 (43%) in r²SCAN+rVV10, 0.33 (29%) in optB88-vdW and 0.29 (25%) in RPBE. In rev-vdW-DF2, all of them were too strong. RPBE's error is mostly that of NH₃ and two alkanes, which it binds too weakly or not at all. In rev-vdW-DF2, 7 differences between them of over 0.2 eV (0.61 on average) were 25% off, and 100% had the right sign. So rev-vdW-DF2 missed our pass mark (0.2 eV and 25%, with differences under 50% off and 85% right in sign). Trends between faces are barely tested. No measured case had a halogen, a precursor or a large ligand, or was on Mo or a compound."], "this_network": {"fragments": 70, "steps": {"with a saddle": 108, "with no saddle on their lowest proposed path": 1}, "layers": 17}, "how_steps_are_given": "Each functional's list is the reaction energy and the barrier (electronic, in eV), and log10 of the rate constant per second at 200, 300 and 400 °C. All are for the bare face, and count from reactants that lie apart, so crowding changes them. A rate is the constant times each reactant's coverage, and a landing's is for one site at its dose's pressure. The bonds and the prefactor are rev-vdW-DF2's, and the prefactor goes with the electronic barrier at 300 °C. The lists of fastest steps rank only scissions, chosen transfers and desorption, and not additions or most other reverse steps, which may be faster.", "cycle": {"simulation": "rev-vdW-DF2's at 325 °C", "outcome": "self-limited growth", "its last cycle's balance for each Rh atom, to two figures, without traces but with side reactions, which an endless supply of gas can make huge": "Rh(acac)(CO)2(g) + 5.6e+06 N2H4(g) → Rh(s) + 0.087 C2H4(g) + 0.082 NHNH(g) + 1.3 HCN(g) + 4 CO(g) + 1.1e+07 H2(g) + 5.5e+06 N2(g) + 1.5 CH4(g) + 170000 NH3(g)", "route": "One closed route along that cycle's net flows, for one unit of Rh. Others run beside it, so its net reaction needn't be the balance.", "net": {"reaction": "Rh(acac)(CO)2(g) + 3 N2H4(g) → Rh(s) + 4 CO(g) + 7/2 H2(g) + 3 N2(g) + 3 CH4(g)", "electronic energy, and free energy at 200, 300 and 400 °C with each gas at 1 bar, in eV": {"rev-vdW-DF2": [0.64, -6.98, -8.26, -9.56], "r²SCAN+rVV10": [1.12, -6.49, -7.78, -9.08], "optB88-vdW": [0.17, -7.45, -8.74, -10.03], "RPBE": [-0.74, -8.36, -9.64, -10.94]}, "agreement": "The functionals agree on the sign at 300 °C, where they differ by up to 1.86 eV, or 22% of its mean size.", "by_other_methods": {"about": "Enthalpy at 298 K, partly from measurement. The gases and the solid's free atoms are in each method, in Gaussians, with rev-vdW-DF2's vibrations. The atoms condense by their elements' measured enthalpies of sublimation (CRC Handbook, 2000), and a compound forms from its elements in rev-vdW-DF2. It has no spin–orbit coupling, whose lowering of a heavy atom would put deposition further downhill. No rate or simulation uses it. Against the tabulated enthalpies of 12 reductions of gaseous halides and oxides by H₂, the mean absolute error was 0.46 eV (20% of the mean size) in ωB97M-V, 0.55 (23%) in ωB97M(2) and 0.35 (15%) in CCSD(T). So ωB97M-V missed our pass mark (0.5 eV and 15%). On the 26 reactions by which the slabs' methods were checked, the mean absolute error was 0.72 eV (21% of the mean size) in ωB97M-V, 0.85 (25%) in ωB97M(2) and 0.32 (9.4%) in CCSD(T). On the 3 that burn ligands, the mean absolute error was 1.68 eV (2.7% of the mean size) in ωB97M-V, 1.68 (2.7%) in ωB97M(2) and 0.32 (2.1%) in CCSD(T) (on the 1 that gave a value). No scored case had Rh or Ir.", "enthalpy_at_25_°C_eV": {"CCSD(T)": -3.31, "ωB97M-V": -2.89, "ωB97M(2)": -2.91}}}, "doses": [{"dose": "Rh(acac)(CO)2", "sum": "Rh(acac)(CO)2(g) → Rh(s) + 4 CO(g) + 7/2 H2(g) + 3 C*", "steps": [{"step": "Rh(acac)(CO)2(g) → Rh(acac)(CO)2*", "rev-vdW-DF2": [-4.12, 0.0, 3.7, 3.7, 3.6], "r²SCAN+rVV10": [-4.77, 0.0, 3.7, 3.7, 3.6], "optB88-vdW": [-4.07, 0.0, 3.7, 3.7, 3.6], "RPBE": [-1.68, 0.0, 3.7, 3.7, 3.6]}, {"step": "Rh(acac)(CO)2* → Rh(CO)2* + acac*", "rev-vdW-DF2": [-0.29, 0.33, 9.1, 9.7, 10.1], "r²SCAN+rVV10": [-0.34, 0.34, 9.0, 9.6, 10.0], "optB88-vdW": [-0.22, 0.36, 8.8, 9.4, 9.9], "RPBE": [-0.38, 0.39, 8.5, 9.2, 9.7], "bonds_at_the_saddle": "Rh–O 2.88 Å", "log10_prefactor": 12.6}, {"step": "acac* → CH3C(O)CHC(CH2)O* + H*", "rev-vdW-DF2": [-0.22, 0.56, 7.7, 8.5, 9.0], "r²SCAN+rVV10": [-0.31, 0.52, 8.1, 8.8, 9.3], "optB88-vdW": [-0.15, 0.68, 6.4, 7.4, 8.2], "RPBE": [0.04, 0.82, 4.9, 6.2, 7.1], "bonds_at_the_saddle": "C–H 1.45 Å", "log10_prefactor": 13.4}, {"step": "CH3C(O)CHC(CH2)O* → CH2C(O)CHC(CH2)O* + H*", "rev-vdW-DF2": [-0.23, 0.53, 8.3, 9.0, 9.6], "r²SCAN+rVV10": [-0.37, 0.48, 8.8, 9.4, 9.9], "optB88-vdW": [-0.19, 0.59, 7.7, 8.5, 9.2], "RPBE": [0.18, 0.84, 5.0, 6.4, 7.3], "bonds_at_the_saddle": "C–H 1.42 Å", "log10_prefactor": 13.7}, {"step": "CH2C(O)CHC(CH2)O* → CH2C(O)CHC(CH)O* + H*", "rev-vdW-DF2": [-0.08, 0.58, 8.1, 9.0, 9.6], "r²SCAN+rVV10": [-0.18, 0.55, 8.4, 9.3, 9.8], "optB88-vdW": [0.03, 0.69, 6.9, 8.0, 8.8], "RPBE": [0.11, 0.78, 6.0, 7.3, 8.1], "bonds_at_the_saddle": "C–H 1.61 Å", "log10_prefactor": 14.1}, {"step": "CH2C(O)CHC(CH)O* → CH2C(O)CHC(C)O* + H*", "rev-vdW-DF2": [-0.25, 0.59, 8.3, 9.2, 9.8], "r²SCAN+rVV10": [-0.29, 0.62, 8.0, 9.0, 9.6], "optB88-vdW": [-0.18, 0.69, 7.2, 8.3, 9.1], "RPBE": [-0.32, 0.57, 8.6, 9.4, 10.0], "bonds_at_the_saddle": "C–H 1.46 Å", "log10_prefactor": 14.4}, {"step": "CH2C(O)CHC(C)O* → CHC(O)CHC(C)O* + H*", "rev-vdW-DF2": [0.17, 0.86, 5.3, 6.6, 7.6], "r²SCAN+rVV10": [0.09, 0.85, 5.4, 6.7, 7.7], "optB88-vdW": [0.29, 0.99, 4.0, 5.6, 6.7], "RPBE": [0.39, 1.09, 2.9, 4.7, 6.0], "bonds_at_the_saddle": "C–H 1.61 Å", "log10_prefactor": 14.2}, {"step": "CHC(O)CHC(C)O* → CC(O)CHC(C)O* + H*", "rev-vdW-DF2": [-0.59, 0.54, 9.0, 9.8, 10.4], "r²SCAN+rVV10": [-0.66, 0.52, 9.1, 9.9, 10.4], "optB88-vdW": [-0.49, 0.62, 8.1, 9.0, 9.7], "RPBE": [-0.63, 0.51, 9.3, 10.0, 10.6], "bonds_at_the_saddle": "C–H 1.53 Å", "log10_prefactor": 14.5}, {"step": "CC(O)CHC(C)O* → CHC(C)O* + CCO*", "rev-vdW-DF2": [0.15, 1.38, 0.2, 2.7, 4.5], "r²SCAN+rVV10": [0.2, 1.6, -2.2, 0.8, 2.8], "optB88-vdW": [0.11, 1.29, 1.1, 3.5, 5.1], "RPBE": [-0.28, 1.0, 4.3, 6.1, 7.3], "bonds_at_the_saddle": "C–C 1.95 Å", "log10_prefactor": 14.8}, {"step": "Rh(CO)2* → Rh(CO)* + CO*", "rev-vdW-DF2": [-0.12, 0.19, 10.4, 10.7, 11.0], "r²SCAN+rVV10": [-0.1, 0.2, 10.3, 10.7, 10.9], "optB88-vdW": [-0.12, 0.18, 10.5, 10.9, 11.1], "RPBE": [-0.19, 0.2, 10.3, 10.7, 11.0], "bonds_at_the_saddle": "Rh–C 2.98 Å", "log10_prefactor": 12.4}, {"step": "CHC(C)O* → CCO* + CH*", "rev-vdW-DF2": [-0.44, 0.91, 4.3, 5.9, 7.1], "r²SCAN+rVV10": [-0.55, 0.96, 3.8, 5.5, 6.7], "optB88-vdW": [-0.31, 1.03, 3.0, 4.9, 6.2], "RPBE": [-0.28, 1.11, 2.2, 4.2, 5.6], "bonds_at_the_saddle": "C–C 1.88 Å", "log10_prefactor": 13.9}, {"step": "Rh(CO)* → Rh* + CO*", "rev-vdW-DF2": [-0.03, 0.23, 10.4, 10.9, 11.2], "r²SCAN+rVV10": [-0.03, 0.24, 10.4, 10.9, 11.2], "optB88-vdW": [-0.07, 0.19, 10.9, 11.3, 11.5], "RPBE": [-0.05, 0.16, 11.2, 11.5, 11.7], "bonds_at_the_saddle": "Rh–C 2.53 Å", "log10_prefactor": 12.9}, {"step": "CCO* → CO* + C*", "times": "2", "rev-vdW-DF2": [-0.96, 0.45, 8.7, 9.5, 10.1], "r²SCAN+rVV10": [-1.08, 0.47, 8.5, 9.4, 10.0], "optB88-vdW": [-0.93, 0.45, 8.7, 9.5, 10.1], "RPBE": [-1.0, 0.44, 8.8, 9.6, 10.2], "bonds_at_the_saddle": "C–C 1.90 Å", "log10_prefactor": 13.5}, {"step": "CO* → CO(g)", "times": "4", "rev-vdW-DF2": [2.17, 2.17, -6.7, -2.8, -0.1], "r²SCAN+rVV10": [2.37, 2.37, -8.8, -4.5, -1.6], "optB88-vdW": [2.11, 2.11, -6.1, -2.3, 0.3], "RPBE": [1.76, 1.76, -2.3, 0.9, 3.0], "log10_prefactor": 16.3}, {"step": "CH* → C* + H*", "rev-vdW-DF2": [-0.16, 0.72, 6.8, 7.9, 8.7], "r²SCAN+rVV10": [-0.24, 0.72, 6.8, 7.9, 8.7], "optB88-vdW": [-0.09, 0.81, 5.8, 7.1, 8.0], "RPBE": [-0.11, 0.77, 6.2, 7.5, 8.3], "bonds_at_the_saddle": "C–H 1.37 Å", "log10_prefactor": 14.2}, {"step": "2 H* → H2*, with no saddle by assumption", "times": "7/2", "note": "Many starts of H2* fell apart as they relaxed on the learned potential PET-MAD, so the simulation lets it split and rejoin with no saddle, beside any path that has one. DFT didn't test that.", "reaction_energy_eV": {"rev-vdW-DF2": 0.54, "r²SCAN+rVV10": 0.6, "optB88-vdW": 0.52, "RPBE": 0.48}}, {"step": "H2* → H2(g)", "times": "7/2", "rev-vdW-DF2": [0.59, 0.59, 8.3, 9.3, 10.0], "r²SCAN+rVV10": [0.75, 0.75, 6.5, 7.8, 8.7], "optB88-vdW": [0.52, 0.52, 9.0, 9.8, 10.4], "RPBE": [0.38, 0.38, 10.5, 11.1, 11.5], "log10_prefactor": 14.4}, {"step": "Rh* → Rh(s)", "reaction_energy_eV": {"rev-vdW-DF2": -0.4, "r²SCAN+rVV10": -0.39, "optB88-vdW": -0.38, "RPBE": -0.34}}]}, {"dose": "N2H4", "sum": "3 N2H4(g) + 3 C* → 3 N2(g) + 3 CH4(g)", "steps": [{"step": "N2H4(g) → N2H4*", "times": "3", "rev-vdW-DF2": [-1.78, 0.0, 5.2, 5.1, 5.1], "r²SCAN+rVV10": [-1.97, 0.0, 5.2, 5.1, 5.1], "optB88-vdW": [-1.76, 0.0, 5.2, 5.1, 5.1], "RPBE": [-0.93, 0.0, 5.2, 5.1, 5.1]}, {"step": "N2H4* → NH2NH* + H*", "times": "3", "rev-vdW-DF2": [-0.37, 0.73, 7.5, 8.5, 9.2], "r²SCAN+rVV10": [-0.46, 0.77, 7.1, 8.1, 8.9], "optB88-vdW": [-0.33, 0.77, 7.0, 8.1, 8.8], "RPBE": [-0.22, 0.85, 6.2, 7.4, 8.3], "bonds_at_the_saddle": "N–H 1.61 Å", "log10_prefactor": 14.9}, {"step": "NH2NH* → NH2N* + H*", "times": "3", "rev-vdW-DF2": [0.0, 1.16, 4.9, 6.7, 8.0], "r²SCAN+rVV10": [0.02, 1.24, 4.1, 6.0, 7.4], "optB88-vdW": [0.01, 1.21, 4.3, 6.3, 7.6], "RPBE": [-0.1, 1.09, 5.6, 7.3, 8.5], "bonds_at_the_saddle": "N–H 1.42 Å", "log10_prefactor": 16.9}, {"step": "NH2N* → NHN* + H*", "times": "3", "rev-vdW-DF2": [-0.55, 0.58, 8.3, 9.0, 9.5], "r²SCAN+rVV10": [-0.75, 0.59, 8.2, 8.9, 9.5], "optB88-vdW": [-0.46, 0.6, 8.1, 8.8, 9.4], "RPBE": [-0.19, 0.68, 7.2, 8.1, 8.8], "bonds_at_the_saddle": "N–H 1.52 Å", "log10_prefactor": 14.1}, {"step": "NHN* → N2* + H*", "times": "3", "rev-vdW-DF2": [-0.58, 0.88, 6.5, 7.9, 8.9], "r²SCAN+rVV10": [-0.55, 0.97, 5.6, 7.1, 8.2], "optB88-vdW": [-0.7, 0.84, 6.9, 8.3, 9.2], "RPBE": [-1.15, 0.63, 9.2, 10.1, 10.8], "bonds_at_the_saddle": "N–H 1.21 Å", "log10_prefactor": 15.6}, {"step": "N2* → N2(g)", "times": "3", "rev-vdW-DF2": [0.83, 0.83, 6.7, 8.1, 9.1], "r²SCAN+rVV10": [0.94, 0.94, 5.6, 7.2, 8.3], "optB88-vdW": [0.82, 0.82, 6.9, 8.2, 9.2], "RPBE": [0.47, 0.47, 10.6, 11.3, 11.8], "log10_prefactor": 15.4}, {"step": "C* + H* → CH*", "times": "3", "rev-vdW-DF2": [0.16, 0.88, 4.0, 5.6, 6.7], "r²SCAN+rVV10": [0.24, 0.96, 3.1, 4.9, 6.1], "optB88-vdW": [0.09, 0.9, 3.7, 5.4, 6.5], "RPBE": [0.11, 0.88, 3.9, 5.5, 6.7], "bonds_at_the_saddle": "C–H 1.37 Å", "log10_prefactor": 13.3}, {"step": "CH* + H* → CH2*", "times": "3", "rev-vdW-DF2": [0.55, 0.77, 4.7, 6.1, 7.2], "r²SCAN+rVV10": [0.7, 0.88, 3.5, 5.2, 6.3], "optB88-vdW": [0.4, 0.73, 5.1, 6.5, 7.5], "RPBE": [0.29, 0.64, 6.1, 7.3, 8.2], "bonds_at_the_saddle": "C–H 1.49 Å", "log10_prefactor": 12.9}, {"step": "CH2* + H* → CH3*", "times": "3", "rev-vdW-DF2": [0.07, 0.48, 7.8, 8.7, 9.4], "r²SCAN+rVV10": [0.1, 0.51, 7.4, 8.4, 9.1], "optB88-vdW": [0.07, 0.49, 7.7, 8.6, 9.3], "RPBE": [0.03, 0.45, 8.0, 8.9, 9.6], "bonds_at_the_saddle": "C–H 1.68 Å", "log10_prefactor": 12.9}, {"step": "CH3* + H* → CH4*", "times": "3", "rev-vdW-DF2": [0.29, 0.75, 5.5, 6.9, 8.0], "r²SCAN+rVV10": [0.37, 0.85, 4.5, 6.1, 7.3], "optB88-vdW": [0.2, 0.73, 5.7, 7.2, 8.2], "RPBE": [0.08, 0.65, 6.6, 7.9, 8.8], "bonds_at_the_saddle": "C–H 1.56 Å", "log10_prefactor": 13.5}, {"step": "CH4* → CH4(g)", "times": "3", "rev-vdW-DF2": [0.24, 0.24, 11.2, 11.5, 11.7], "r²SCAN+rVV10": [0.36, 0.36, 9.9, 10.4, 10.8], "optB88-vdW": [0.25, 0.25, 11.1, 11.4, 11.6], "RPBE": [-0.14, 0.0, 13.0, 13.1, 13.1], "log10_prefactor": 13.6}]}]}, "competing_reactions": {"fastest_steps_of_each_reactant_and_ligand": {"Rh(acac)(CO)2*": [{"step": "Rh(acac)(CO)2* → Rh(acac)(CO)* + CO*", "rev-vdW-DF2": [-0.26, 0.12, 11.9, 12.1, 12.2], "r²SCAN+rVV10": [-0.26, 0.13, 11.8, 12.0, 12.2], "optB88-vdW": [-0.25, 0.11, 12.0, 12.2, 12.3], "RPBE": [-0.38, 0.07, 12.3, 12.5, 12.6], "bonds_at_the_saddle": "Rh–C 2.44 Å", "log10_prefactor": 13.1}, {"step": "Rh(acac)(CO)2* → Rh(CO)2* + acac*", "values": "as above"}, {"step": "Rh(acac)(CO)2* → Rh(CH3C(O)CHC(CH2)O)(CO)2* + H*", "rev-vdW-DF2": [-0.28, 0.53, 8.1, 8.8, 9.3], "r²SCAN+rVV10": [-0.4, 0.47, 8.7, 9.3, 9.8], "optB88-vdW": [-0.18, 0.67, 6.5, 7.5, 8.2], "RPBE": [0.03, 0.84, 4.7, 6.0, 7.0], "bonds_at_the_saddle": "C–H 1.47 Å", "log10_prefactor": 13.4}, {"step": "Rh(acac)(CO)2* → Rh(acac)(CO)2(g)", "rev-vdW-DF2": [4.12, 4.12, -25.6, -18.0, -12.7], "r²SCAN+rVV10": [4.77, 4.77, -32.5, -23.7, -17.5], "optB88-vdW": [4.07, 4.07, -25.2, -17.6, -12.3], "RPBE": [1.68, 1.68, 0.3, 3.4, 5.6], "log10_prefactor": 18.2}], "N2H4*": [{"step": "N2H4* → 2 NH2*", "rev-vdW-DF2": [-2.1, 0.36, 10.5, 11.0, 11.4], "r²SCAN+rVV10": [-2.23, 0.46, 9.5, 10.2, 10.7], "optB88-vdW": [-2.12, 0.32, 10.9, 11.4, 11.7], "RPBE": [-2.12, 0.26, 11.5, 11.9, 12.1], "bonds_at_the_saddle": "N–N 1.89 Å", "log10_prefactor": 14.2}, {"step": "N2H4* → NH2NH* + H*", "values": "as above"}, {"step": "acac* + N2H4* → Hacac* + NH2NH*", "rev-vdW-DF2": [-0.12, 0.41, 7.8, 8.4, 8.8], "r²SCAN+rVV10": [-0.12, 0.45, 7.5, 8.1, 8.6], "optB88-vdW": [-0.06, 0.44, 7.6, 8.2, 8.7], "RPBE": [0.0, 0.63, 5.6, 6.5, 7.2], "bonds_at_the_saddle": "N–H 1.56 Å, O–H 1.07 Å", "log10_prefactor": 12.0}, {"step": "N2H4* → N2H4(g)", "rev-vdW-DF2": [1.78, 1.78, -1.3, 1.8, 4.0], "r²SCAN+rVV10": [1.97, 1.97, -3.3, 0.2, 2.6], "optB88-vdW": [1.76, 1.76, -1.0, 2.1, 4.2], "RPBE": [0.93, 0.93, 7.8, 9.3, 10.4], "log10_prefactor": 17.5}], "acac*": [{"step": "acac* → CH3C(O)CHC(CH2)O* + H*", "values": "as above"}, {"step": "acac* + N2H4* → Hacac* + NH2NH*", "values": "as above"}], "CO*": [{"step": "CO* → C* + O*", "rev-vdW-DF2": [0.45, 1.7, -5.8, -2.8, -0.6], "r²SCAN+rVV10": [0.34, 1.67, -5.5, -2.5, -0.4], "optB88-vdW": [0.59, 1.78, -6.7, -3.5, -1.2], "RPBE": [0.75, 2.07, -9.8, -6.0, -3.4], "bonds_at_the_saddle": "C–O 2.04 Å", "log10_prefactor": 12.2}, {"step": "CO* → CO(g)", "values": "as above"}]}, "the_precursor_alone": {"about": "One dose and purge of the precursor on the clean face at 400 °C, in rev-vdW-DF2's simulation.", "gases_given_off_less_taken_up_per_nm2": {"CO(g)": 15, "H2(g)": 14, "Rh(acac)(CO)2(g)": -3.9}, "left_on_each_nm2": {"C2*": 4.2, "C*": 3.1}, "one_of_its_routes": "Rh(acac)(CO)2(g) → Rh(s) + 4 CO(g) + 7/2 H2(g) + 3/2 C2*", "steps": [{"step": "Rh(acac)(CO)2(g) → Rh(acac)(CO)2*", "values": "as above"}, {"step": "Rh(acac)(CO)2* → Rh(CO)2* + acac*", "values": "as above"}, {"step": "acac* → CH3C(O)CHC(CH2)O* + H*", "values": "as above"}, {"step": "CH3C(O)CHC(CH2)O* → CH2C(O)CHC(CH2)O* + H*", "values": "as above"}, {"step": "CH2C(O)CHC(CH2)O* → CH2C(O)CHC(CH)O* + H*", "values": "as above"}, {"step": "CH2C(O)CHC(CH)O* → CH2C(O)CHC(C)O* + H*", "values": "as above"}, {"step": "CH2C(O)CHC(C)O* → CHC(O)CHC(C)O* + H*", "values": "as above"}, {"step": "CHC(O)CHC(C)O* → CC(O)CHC(C)O* + H*", "values": "as above"}, {"step": "CC(O)CHC(C)O* → CHC(C)O* + CCO*", "values": "as above"}, {"step": "Rh(CO)2* → Rh(CO)* + CO*", "values": "as above"}, {"step": "CHC(C)O* → CCO* + CH*", "values": "as above"}, {"step": "Rh(CO)* → Rh* + CO*", "values": "as above"}, {"step": "CCO* → CO* + C*", "times": "2", "values": "as above"}, {"step": "CO* → CO(g)", "times": "4", "values": "as above"}, {"step": "CH* → C* + H*", "values": "as above"}, {"step": "2 C* → C2*", "times": "3/2", "rev-vdW-DF2": [0.57, 2.02, -8.1, -4.4, -1.8], "r²SCAN+rVV10": [0.72, 2.25, -10.6, -6.4, -3.5], "optB88-vdW": [0.42, 1.91, -7.0, -3.4, -1.0], "RPBE": [0.5, 1.9, -6.9, -3.4, -0.9], "bonds_at_the_saddle": "C–C 1.93 Å", "log10_prefactor": 13.3}, {"step": "2 H* → H2*, with no saddle by assumption", "times": "7/2", "values": "as above"}, {"step": "H2* → H2(g)", "times": "7/2", "values": "as above"}, {"step": "Rh* → Rh(s)", "values": "as above"}]}, "by_thermodynamics": {"about": "Each reactant's most favourable overall reaction by itself or with the film, whatever its rate, among the calculated solids and this network's gases, by rev-vdW-DF2's free energy at 300 °C.", "Rh(acac)(CO)2": {"reaction": "Rh(acac)(CO)2(g) → Rh(s) + 13/4 C(s) + 2 CO2(g) + 7/4 CH4(g)", "electronic energy, and free energy at 200, 300 and 400 °C with each gas at 1 bar, in eV": {"rev-vdW-DF2": [-2.56, -4.16, -4.47, -4.76], "r²SCAN+rVV10": [-2.56, -4.16, -4.46, -4.75], "optB88-vdW": [-2.48, -4.07, -4.38, -4.67], "RPBE": [-2.2, -3.8, -4.1, -4.4]}, "agreement": "The functionals agree on the sign at 300 °C, where they differ by up to 0.37 eV, or 9% of its mean size."}, "N2H4": {"reaction": "N2H4(g) → 2 H2(g) + N2(g)", "electronic energy, and free energy at 200, 300 and 400 °C with each gas at 1 bar, in eV": {"rev-vdW-DF2": [-0.21, -1.88, -2.13, -2.38], "r²SCAN+rVV10": [-0.06, -1.73, -1.98, -2.23], "optB88-vdW": [-0.34, -2.0, -2.25, -2.51], "RPBE": [-0.4, -2.07, -2.32, -2.57]}, "agreement": "The functionals agree on the sign at 300 °C, where they differ by up to 0.34 eV, or 16% of its mean size."}}, "decomposition_in_the_gas": {"method": "Single points in Gaussian bases in our DFT code, on PBE0-D3(BJ) structures, for the single steps that a search with the learned potential OrbMol-v2 found likeliest. Saddles have transition-state theory's rates, and bonds that break without one a ceiling, from rejoining at every collision. The rates are for 10 Pa of the vapour in 100 Pa of N2, and are forward ones alone, so less is lost where the products rejoin. Surfaces, chains and routes of several steps aren't counted, and can be far faster. Against 5 measured rates of silanes' and aluminium alkyls' eliminations at high pressure, the rates were off by a mean factor of 18.1 in ωB97M-V, 19.8 in PBE0-D3(BJ) and 86.0 in r²SCAN-D4. As free-energy barriers, in ωB97M-V, 8 differences between them of over 0.2 eV (0.68 on average) were 29% off, and 100% had the right sign. So ωB97M-V missed our pass mark (tenfold, with differences under 50% off and 85% right in sign). No transition metal's rate was checked, nor the slowing at low pressure. These rates aren't in the simulation.", "Rh(acac)(CO)2": {"no_result": "It isn't given here."}, "N2H4": {"fastest_at_400_°C": "N2H4 → 2 NH2", "doubts": ["The total lacks N2H4 → NHNH + H2, which has no rate but may be faster."], "log10 of a ceiling on the calculated channels' forward rate per second at 200, 300 and 400 °C": {"ωB97M-V": [-16.7, -11.6, -8.0], "PBE0-D3(BJ)": [-16.1, -11.1, -7.6], "r²SCAN-D4": [-13.5, -9.0, -5.9], "ωB97M(2)": [-16.8, -11.7, -8.1], "CCSD(T)": [-15.6, -10.7, -7.3]}}}}, "simulated_growth": {"about": "Simulated every 25 °C. Growth is the metal's atoms a nm² in the last cycle, and counts from 0.15. It's unlimited, as in chemical vapour deposition, if it's over 30 or if a dose of the precursor by itself still deposits over a quarter as much after 200 to 1,900 s of it, on the shared steps, which lack any traps or routes that this cycle's add. That deposit may then still be changing, by tenfold or more. What one reactant deposits otherwise is named at about that share, and etching is a net loss of the metal. Such rates assume an endless supply of gas. Self-limited growth needn't be saturated, since the cycle may clear the residues that stop a reactant by itself. A window is where growth is self-limited, the metal's share of the deposit is within 9 at.% of the film's, the precursor doesn't go on depositing with its residues, and no foreign solid is named. One is named only if it's favoured at the end of every dose (in unlimited growth, of the precursor's), among the elements and the incomplete set of compounds, nearly all binary, that were calculated. The face also has to hold over one atom a nm² of each of its foreign elements, even if only in whole ligands, so a solid may be favoured within a window too. Of several, the one that gains most for each of its atoms is named, though another may be more stable. All four functionals put every checked deposition from a halide, a carbonyl or RuO4 too far uphill, by about half of its enthalpy's mean size, so a lack of growth, or etching, may be false even where they agree.", "doubt": "In the model all sites are alike, and each fragment and top has the best place that was found, so on this face every site can act as the step's edge, and the terraces have no paths of their own. As the precursor lands, a ligand already lets go of much of its hold on the metal, so its binding includes that, and its first barriers aren't those of the whole molecule. Whether a search finds such a form is partly chance, and can make similar precursors' binding differ by over 2 eV. The precursor's carbon has no sink in the model's main runs, so any that stays shuts the face, and limits the growth by assumption. A lack of deposition by the precursor alone, or a window's upper end, is therefore no sign that it's stable. In the other limit, if its carbon can also become graphite with no barrier, which may be too easy, the precursor alone first goes on depositing at 125 °C in rev-vdW-DF2. Only bare C atoms and chains become graphite, so any other fragments can jam the face, and delay that by over 100 K.", "rev-vdW-DF2": {"outcomes": {"50 to 75 °C": "no growth of Rh, with solid C favoured", "100 to 200 °C": "self-limited growth, with solid C favoured", "225 to 275 °C": "self-limited growth", "300 °C": "self-limited growth, with solid C favoured", "325 to 650 °C": "self-limited growth"}, "°C": [100, 150, 200, 250, 300, 350, 400], "Rh in a cycle": [0.15, 1.4, 1.8, 3.2, 3.2, 3.2, 3.0], "Rh from the precursor alone, with no sink for its carbon": [0.0072, 0, 0, 0, 0, 0, 0], "Rh from the precursor alone, if its residues can form solids, and its carbon graphite, with no barrier": [0.021, 5.1, 26, 460, 5600, 45000, 130000], "still_changing_in_the_last_cycle": "75 °C", "C left in broken ligands by its first dose": [9.9, 13, 11, 11, 11, 11, 12], "at_75_°C_where_the_cycles_give_no_growth": {"left_on_each_nm2": {"CHC(C)O*": 5.8, "H*": 5.1, "NH*": 1.8, "N*": 1.8}, "most_limiting_step": "Rh(acac)(CO)2* + H* → Rh(CO)2* + Hacac*, in the dose and purge of Rh(acac)(CO)2. Its barrier on the bare face is 0.82 eV. Made ten times faster both ways, it raises the growth a few cycles later from 0.0031 to 0.0082, the most of 38 tried that pile up no residue. Over the last 20 of 200 more cycles the mean growth is 0.0068 with that haste, and 0.0022 without."}}, "r²SCAN+rVV10": {"outcomes": {"50 to 125 °C": "no growth of Rh, with solid C favoured", "150 to 200 °C": "self-limited growth, with solid C favoured", "225 to 650 °C": "self-limited growth"}, "°C": [100, 150, 200, 250, 300, 350, 400], "Rh in a cycle": [0, 0.69, 2.1, 3.0, 3.6, 3.5, 3.2], "Rh from the precursor alone, with no sink for its carbon": [0.0054, 0, 0, 0, 0.0071, 0, 0], "Rh from the precursor alone, if its residues can form solids, and its carbon graphite, with no barrier": [0.01, 0.39, 6.6, 37, 480, 4700, 33000], "earlier_cycles_that_did_grow_where_the_last_doesn't,_if_ten_or_more": {"125 °C": 15}, "C left in broken ligands by its first dose": [12, 12, 13, 11, 11, 11, 12], "at_125_°C_where_the_cycles_give_no_growth": {"left_on_each_nm2": {"H*": 5.7, "CHC(C)O*": 4.8, "N*": 3.6, "NH*": 0.66}, "most_limiting_step": "None was confirmed. Making CO* → CO(g) ten times faster both ways raises the growth a few cycles later from 0.12 to 0.23, the most of 31 tried that pile up no residue, but that gain fades. Over the last 20 of 200 more cycles the mean growth is 0.012 with that haste, and 0.12 without. No other step was followed so long."}}, "optB88-vdW": {"outcomes": {"50 to 100 °C": "no growth of Rh, with solid C favoured", "125 to 200 °C": "self-limited growth, with solid C favoured", "225 to 250 °C": "self-limited growth", "275 to 300 °C": "self-limited growth, with solid C favoured", "325 to 650 °C": "self-limited growth"}, "°C": [100, 150, 200, 250, 300, 350, 400], "Rh in a cycle": [0.11, 1.6, 2.5, 2.5, 3.1, 3.8, 3.6], "Rh from the precursor alone, with no sink for its carbon": [0, 0, 0, 0, 0, 0, 0], "Rh from the precursor alone, if its residues can form solids, and its carbon graphite, with no barrier": [0, 6.0, 7.6, 58, 850, 9100, 89000], "earlier_cycles_that_did_grow_where_the_last_doesn't,_if_ten_or_more": {"100 °C": 12}, "C left in broken ligands by its first dose": [10, 15, 14, 11, 11, 12, 13], "at_100_°C_where_the_cycles_give_no_growth": {"left_on_each_nm2": {"CHC(C)O*": 5.1, "N*": 1.9, "NH2*": 0.96, "NH*": 0.8}, "most_limiting_step": "CHC(C)O* → CCO* + CH*, in the dose and purge of N2H4. Its barrier on the bare face is 1.03 eV. Made ten times faster both ways, it raises the growth a few cycles later from 0.11 to 0.18, the most of 34 tried that pile up no residue. Over the last 20 of 200 more cycles the mean growth is 0.23 with that haste, and 0.1 without."}}, "RPBE": {"outcomes": {"50 to 200 °C": "no growth of Rh, with solid C favoured", "225 °C": "self-limited growth, with solid C favoured", "250 to 650 °C": "self-limited growth"}, "°C": [100, 150, 200, 250, 300, 350, 400], "Rh in a cycle": [0, 0, 0.061, 2.5, 3.1, 3.1, 3.0], "Rh from the precursor alone, with no sink for its carbon": [0, 0, 0, 0, 0, 0, 0], "Rh from the precursor alone, if its residues can form solids, and its carbon graphite, with no barrier": [0.082, 5.4, 64, 900, 6900, 34000, 100000], "C left in broken ligands by its first dose": [6.0, 13, 11, 9.6, 9.4, 9.3, 8.9], "at_200_°C_where_the_cycles_give_no_growth": {"left_on_each_nm2": {"N*": 2.7, "C*": 2.3, "C2*": 2.1, "CHC*": 0.52}, "most_limiting_step": "C* + N* → CN*, in the dose and purge of N2H4. Its barrier on the bare face is 1.58 eV. Made ten times faster both ways, it raises the growth a few cycles later from 0.061 to 0.76, the most of 40 tried that pile up no residue. Over the last 20 of 200 more cycles the mean growth is 1.1 with that haste, and 0.06 without."}}, "rev-vdW-DF2, if every adsorbate crowds every other": {"50 to 300 °C": "no growth of Rh, with solid C favoured", "325 to 350 °C": "self-limited growth, with solid C favoured", "375 to 650 °C": "self-limited growth"}}, "one_simulated_cycle": {"about": "Cycle 3 of rev-vdW-DF2's simulation at 325 °C, on each nm². Only the largest amounts are given.", "doses": [{"dose": "Rh(acac)(CO)2", "gases_given_off_less_taken_up": {"CO(g)": 14, "H2(g)": 11, "Rh(acac)(CO)2(g)": -3.4, "HCN(g)": 2.2, "N2(g)": 0.14}, "left_after_its_purge": {"C*": 4.2, "C2*": 3.3, "N*": 0.75}}, {"dose": "N2H4", "gases_given_off_less_taken_up": {"H2(g)": 37000000, "N2H4(g)": -19000000, "N2(g)": 19000000, "NH3(g)": 580000, "CH4(g)": 5.2, "HCN(g)": 2.2, "C2H4(g)": 0.3}, "left_after_its_purge": {"CN*": 2.2, "N*": 1.0, "C*": 0.6}}]}, "simulated_window_up_to_400_°C": {"rev-vdW-DF2": "225 to 275 and 325 to 400 °C", "r²SCAN+rVV10": "225 to 400 °C", "optB88-vdW": "225 to 250 and 325 to 400 °C", "RPBE": "250 to 400 °C", "agreement": "All have one, and share 250 and 325 to 400 °C.", "rev-vdW-DF2, if every adsorbate crowds every other": "375 to 400 °C", "what the precursor's own deposition leaves of each window if its carbon can also become graphite with no barrier": {"rev-vdW-DF2": "none", "r²SCAN+rVV10": "none", "optB88-vdW": "none", "RPBE": "none"}, "caveat": "Within rev-vdW-DF2's window, a long dose of the precursor by itself favours solid C. It might go on decomposing on that solid, which the model can't show, so a real window may end far lower.", "solids_within_a_cycle": "At 325 °C rev-vdW-DF2 favours solid C after Rh(acac)(CO)2, by 1.02 eV an atom. The model keeps such atoms on top, for another dose to remove, so a real film may be less pure, or that solid.", "self-limited growth, without the window's other conditions": {"rev-vdW-DF2": "100 to 400 °C", "r²SCAN+rVV10": "150 to 400 °C", "optB88-vdW": "125 to 400 °C", "RPBE": "225 to 400 °C"}}}